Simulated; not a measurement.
{"property": "segregation of a dopant, solute or vacancy to a planar fault", "host": "Os", "host_structure": "hcp", "fault": "I2 stacking fault on (0 0 0 1)", "guest": "Mo on a site of Os", "series": ["Guests on sites of Os at the I2 stacking fault on (0 0 0 1) in hcp Os"], "definition": "A segregation energy is that of the cell with the guest at a site, less that with it at the reference, 11.9 Å from the fault's middle. A negative one means that the fault binds the guest.", "method": "r²SCAN, with plane waves and PAW, in a fixed periodic cell of 144 sites, in which the faults lie 26 Å apart and the guest 9.5 Å from its images. The learned potential PET-MAD, which knows no charge, relaxed 15 starts, with the guest or its neighbours pushed off each site. r²SCAN relaxed every atom, from each ideal site, keeping each start's symmetry. The plane waves faded out smoothly about a cutoff of 540 eV, with Gaussian smearing of 0.2 eV, and energies are taken to zero width. It was relaxed on 4×4×1 k-points, and its energy is on 7×7×2. The DFT code's search for lower electronic states ran on each final structure, on the coarser mesh, and included magnetic ones. PBEsol and RPBE repeated the main sites as single points on r²SCAN's structures, at 330 and 330 eV. The structures were scaled by 0.997 for PBEsol and 1.010 for RPBE, which brings the pure host to that functional's own volume. There is no spin–orbit coupling, and no vibration or temperature. Neighbours are listed out to 3.26 Å, or to 1.22 times the nearest one's distance if that is more.", "known_errors": "No segregation energy has been checked directly. The changes that they imply in an intrinsic fault's energy missed their check against four measured alloys of Cu and Ag, with 5 to 10% of solute: all fell, as measured, but the median error was 75% (8 mJ/m²), and the three of Cu fell too far. Wider or longer cells, or denser k-meshes, moved the energies of ten substitutional solutes in nonmagnetic elemental metals by 0.005 eV (5%) on average, and at most by 0.02. Larger cells weren't tried in compounds. A search with three times the starts and no symmetry changed one of 13 cases drawn at random, none of them an interstitial, by over 0.01 eV. That was Ni in TiN, by 0.06, which can leave its site in several directions. A metal's expansion is an estimate, corrected by the finer mesh's stress and a guessed stiffness, and can differ by 0.05 Å from its relaxed structure's.", "doubts": ["Some of these results are doubtful; see the notes after them."], "segregation_energy_on_the_site_nearest_the_fault's_middle_eV": {"r2SCAN": -0.027, "PBEsol": -0.022, "RPBE": -0.024}, "agreement": "The methods agree on the sign. They span 0.005, or 21% of their mean size.", "sites": [{"height_ang": -1.13, "segregation_energy_eV": {"r2SCAN": -0.027, "PBEsol": -0.022, "RPBE": -0.024}, "r2SCAN": {"without_the_guest": {"stacking": "cubic", "neighbours_ang": "3 Os at 2.678, 6 Os at 2.738, 3 Os at 2.753", "bader_charge_e": -0.02}, "neighbours_ang": "1 Os at 2.685, 2 Os at 2.690, 6 Os at 2.753, 2 Os at 2.762, 1 Os at 2.770", "move_off_the_site_ang": 0.01, "bader_charge_e": 0.96, "segregation_on_the_coarser_mesh_eV": -0.013}}, {"height_ang": -3.29, "segregation_energy_eV": {"r2SCAN": 0.003, "PBEsol": 0.004, "RPBE": 0.0}, "r2SCAN": {"without_the_guest": {"stacking": "hexagonal", "neighbours_ang": "3 Os at 2.661, 3 Os at 2.678, 6 Os at 2.738", "bader_charge_e": 0.02}, "neighbours_ang": "3 Os at 2.673, 3 Os at 2.693, 6 Os at 2.745", "move_off_the_site_ang": 0.01, "bader_charge_e": 0.99, "segregation_on_the_coarser_mesh_eV": -0.01}}, {"height_ang": -5.43, "segregation_energy_eV": {"r2SCAN": -0.014}, "r2SCAN": {"without_the_guest": {"stacking": "hexagonal", "neighbours_ang": "3 Os at 2.661, 3 Os at 2.684, 6 Os at 2.738", "bader_charge_e": 0.0}, "neighbours_ang": "3 Os at 2.666, 3 Os at 2.699, 6 Os at 2.746", "move_off_the_site_ang": 0.0, "bader_charge_e": 0.98, "segregation_on_the_coarser_mesh_eV": -0.024}}, {"height_ang": -9.76, "segregation_energy_eV": {"r2SCAN": 0.015}, "r2SCAN": {"without_the_guest": {"stacking": "hexagonal", "neighbours_ang": "6 Os at 2.675, 6 Os at 2.738", "bader_charge_e": 0.0}, "neighbours_ang": "5 Os at 2.683, 1 Os at 2.687, 6 Os at 2.747", "move_off_the_site_ang": 0.0, "bader_charge_e": 0.98, "segregation_on_the_coarser_mesh_eV": 0.012}}, {"height_ang": -11.91, "role": "the reference", "stands_at_eV": 0.0, "r2SCAN": {"without_the_guest": {"stacking": "hexagonal", "neighbours_ang": "3 Os at 2.673, 3 Os at 2.678, 6 Os at 2.738", "bader_charge_e": 0.0}, "neighbours_ang": "3 Os at 2.681, 3 Os at 2.689, 6 Os at 2.746", "move_off_the_site_ang": 0.0, "bader_charge_e": 0.98}}], "change_in_the_fault's_energy_for_each_percent_of_those_sites_mJ_per_m2": {"about": "It's an estimate for dilute guests spread at random, with no segregation. One part sums the energies on the 6 atomic planes of Os nearest the fault, and is uncertain by about 2.2, from the reference alone. The other is from the fault's own stress, as each per cent changes the lattice by +0.032%, taken as alike along all axes.", "r2SCAN": -0.2, "its_parts": {"from_the_sites": -1.9, "from_the_lattice": 1.7}}, "relaxation_volume_at_the_reference_from_the_cell's_pressure_r2SCAN_ang3": 1.4, "clean_fault_r2SCAN": {"energy_mJ_per_m2": 810, "expansion_along_the_normal_ang": 0.08, "volume_for_each_site_ang3": 14.06}, "perfect_crystal_r2SCAN": {"space_group": "P6_3/mmc (194)", "unstrained_cell_to_which_the_indices_refer": {"a_ang": 2.738, "b_ang": 2.738, "c_ang": 4.318, "alpha": 90.0, "beta": 90.0, "gamma": 120.0}, "bulk_modulus_at_fixed_shape_and_sites_GPa": 427}, "structures_r2SCAN": {"about": "The atoms are those nearest the guest, in Å from it, with z along the fault's normal.", "cell_ang": [[8.214, -4.743, 0.0], [0.0, 9.485, 0.0], [-1.369, -0.79, 25.987]], "at_a_height_of_-1.13_ang": ["Mo 0.000 0.000 0.000", "Os -1.365 -0.788 -2.174", "Os 0.006 1.587 -2.172", "Os 1.377 -0.788 -2.172", "Os -1.378 -2.381 -0.007", "Os -2.751 -0.003 -0.007", "Os 1.382 -2.381 -0.007", "Os -1.371 2.387 -0.007", "Os 1.374 2.387 -0.006", "Os 2.755 -0.004 -0.006", "Os 0.011 -1.593 2.257", "Os -1.374 0.806 2.257", "Os 1.391 0.803 2.257", "Os 0.006 -3.154 -2.166", "Os -2.728 1.582 -2.166", "Os 2.741 1.582 -2.166", "Os -2.726 -1.574 2.247", "Os 2.742 -1.574 2.246", "Os 0.008 3.161 2.246", "Os 0.005 0.003 -4.306", "Os -1.364 -0.788 4.411", "Os 0.004 1.583 4.412", "Os 1.373 -0.788 4.412", "Os -1.363 3.956 -2.173", "Os 2.745 -3.158 -2.173", "Os 4.113 -0.787 -2.173", "Os 1.375 3.956 -2.173", "Os -1.348 -3.940 2.250", "Os -4.086 0.803 2.250", "Os -4.102 -2.368 -0.009"], "at_the_reference": ["Mo 0.000 0.000 0.000", "Os 0.000 -1.588 2.161", "Os -1.375 0.794 2.161", "Os 1.375 0.794 2.162", "Os 0.001 -1.587 -2.170", "Os -1.373 0.794 -2.170", "Os 1.375 0.794 -2.171", "Os -1.376 -2.375 -0.002", "Os -2.745 -0.004 -0.002", "Os 1.369 2.381 -0.002", "Os 2.746 -0.005 -0.002", "Os 1.378 -2.376 -0.002", "Os -1.369 2.381 -0.002", "Os -2.736 -1.579 2.152", "Os 2.735 -1.580 2.152", "Os -0.001 3.158 2.152", "Os -2.734 -1.578 -2.162", "Os 2.735 -1.579 -2.162", "Os 0.001 3.158 -2.162", "Os -0.001 0.000 4.306", "Os 0.001 0.001 -4.311", "Os -1.367 -3.952 2.156", "Os 1.367 -3.952 2.156", "Os -4.106 0.792 2.156", "Os -2.739 3.160 2.156", "Os 1.368 -3.952 -2.165", "Os -2.738 3.161 -2.165", "Os 2.740 3.160 -2.165", "Os 4.107 0.792 -2.165", "Os -4.107 -2.371 -0.002"]}, "notes_on_the_results": {"doubts": ["The two farthest sites differ by 0.015 eV, or 56% of the largest energy near the fault, so the reference is that uncertain."]}, "run_times": ["r²SCAN relaxation of the perfect crystal, in the DFT code (2 atoms): 24 s on 8 vCPUs (AMD EPYC).", "r²SCAN relaxation of a fault, with single points of it and of the perfect crystal, in the DFT code (12 atoms): 602 s on 16 vCPUs (AMD EPYC 9755).", "a search of a guest's sites and forms on the learned potential PET-MAD (144 atoms): 67 s on 16 vCPUs (AMD EPYC).", "r²SCAN runs of the wide cell without a guest, in the DFT code, 2 runs (144 atoms): 162 to 1,464 s each on 16 vCPUs (AMD EPYC, AMD EPYC 9755).", "r²SCAN relaxation and single point of a guest at one site, in the DFT code, 5 runs (144 atoms): 3,230 to 5,344 s each on 16 vCPUs (AMD EPYC, AMD EPYC 9755, Intel Xeon).", "PBEsol search for the perfect crystal's volume, in the DFT code (2 atoms): 12 s on 8 vCPUs (AMD EPYC).", "PBEsol single points on r²SCAN's structures, in the DFT code, 3 runs (144 atoms): 968 to 2,067 s each on 16 vCPUs (AMD EPYC 9755, Intel Xeon 6975P-C, Intel Xeon Platinum 8488C).", "RPBE search for the perfect crystal's volume, in the DFT code (2 atoms): 15 s on 8 vCPUs (AMD EPYC).", "RPBE single points on r²SCAN's structures, in the DFT code, 3 runs (144 atoms): 905 to 1,741 s each on 16 vCPUs (AMD EPYC 9755)."]}